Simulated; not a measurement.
{"formula": "SrZn3(CO3)4", "space_group": "R32", "property": "band gap", "method": {"name": "HSE06, without phonons or spin–orbit coupling, but for the values that name the coupling", "program": "dft"}, "notes": ["HSE06's band edges were sought on its k-mesh, at points where the ground state's bands lie at or near their edges, and where its own levels pointed to a narrower gap. So a place that symmetry doesn't fix is usually taken from those bands, and is only rough.", "Coordinates of k are in the reciprocal axes of the conventional cell."], "values": {"band_gap_eV": 5.97, "gap_type": "indirect", "valence_top_at": "zone-boundary point k = (0, 1, 0.5)", "conduction_bottom_at": "near k = (0, 0, 0.72)", "least_direct_gap_eV": 6.14, "least_direct_gap_at": "near k = (0, 0, 0.91)", "band_gap_with_spin_orbit_eV": 5.97}, "structure": {"cell": {"a": 9.602, "c": 7.932}, "sites": [["Sr", "3a", 0, 0, 0], ["Zn", "9d", 0.5419, 0, 0], ["C", "3b", 0, 0, 0.5], ["C", "9e", 0.4543, 0, 0.5], ["O", "9e", 0.5895, 0, 0.5], ["O", "9e", 0.8657, 0, 0.5], ["O", "18f", 0.0096, 0.2099, 0.1882]], "relaxed_in": "r²SCAN", "starting_structure": "a calculated one from the Alexandria database"}, "ground_state": {"method": "r²SCAN", "program": "dft", "energy_above_hull_meV_per_atom": 29, "band_gap_eV": 4.59, "magnetic_order": "none"}, "notes_on_the_results": {"notes": ["Spin–orbit coupling doesn't change the gap in r²SCAN on this structure, and so is taken not to change HSE06's."], "on_the_method": {"known_error": "In our tests on crystals other than halides to which it gave 4 to 6 eV, HSE06 missed 14 measured band gaps by 0.4 eV on average, nearly always too narrow, and 28 edges of absorption by as much, either way."}}, "run_times": {"this_property": ["HSE06 single point with band energies (20 atoms, 3×3×3 k-mesh, bands at 5 k-points): 24 s on 16 vCPUs (AMD EPYC).", "r²SCAN+SOC single point with band energies (20 atoms, 54 k-points, with a search for the band edges over many further k-points): 38 s on 16 vCPUs (AMD EPYC).", "Together these used 17 vCPU-minutes.", "Of these, the runs added for a study of the band edges with spin–orbit coupling (methods run: r²SCAN+SOC) used 10 vCPU-minutes.", "A calculation may also rest on runs that weren't added for it."]}}